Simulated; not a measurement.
{"formula": "Ag2TeO3", "space_group": "P2_1/c", "property": "point defect", "of": {"defect": "Sr on Ag's site", "site": ["Ag", "4e", 0.2635, 0.0737, 0.3861]}, "method": {"name": "r²SCAN supercell at one k-point, searched from several starting structures in PBEsol, corrected for its size, and set against HSE06's band edges", "program": "VASP 6.6.1, with our DFT code for the band edges and the permittivity, and pydefect 0.10.1 for the correction"}, "notes": ["Charges from +1 to −1 were calculated, in a supercell of 96 atoms whose images lie 11.8 Å apart. There, at one mean-value k-point, away from Γ, VASP relaxed eleven defect structures with PBEsol, and then, with r²SCAN, the best at each charge that the defect held. A relaxation stops, often at its first step in the second functional, once it is predicted to gain under 4 meV more in the first or 8 meV in the second, and that gain is counted. One that runs out of steps may have up to 50 meV left. The size correction (after Kumagai and Oba) uses a static permittivity of 10.0 to 13.6 by axis. Of two sites it is on the one that is lowest at a charge of +1, by 0.17 eV in PBEsol. Its other charges were started only there, and on another site its levels may differ.", "The band edges are HSE06's, by our DFT code, 3.1 eV apart. Aligned by the mean electrostatic potential, HSE06's valence-band top lies 0.80 eV below r²SCAN's, and its conduction-band bottom 0.32 eV above r²SCAN's, whose gap is 2.00 eV with the supercell's settings. These values leave out spin–orbit coupling, which narrows the ground state's gap by 0.03 eV. Unless it is said below, a deep level stays put while those edges move, so its depth changes by that edge's shift.", "Only the nearest neighbours are listed, so longer bonds may be left out.", "The remaining notes are on the crystal's structure and ground state.", "r²SCAN puts Cu's and Ag's filled d levels too high, so such a compound's gap is typically 0.8 to 1.5 eV too narrow, and can close."], "caution": "Some of these results are doubtful; see the notes after them.", "values": {"stable_charges": null, "transition_levels": null, "formation_energy_with_fermi_level_at_valence_band_top_eV": null, "formation_energy_with_fermi_level_in_mid_gap_eV": null}, "structure": {"cell": {"a": 4.912, "b": 10.467, "c": 7.149, "beta": 93.43}, "sites": [["Ag", "4e", 0.2635, 0.0737, 0.3861], ["Ag", "4e", 0.2625, 0.7521, 0.8867], ["Te", "4e", 0.2427, 0.0978, 0.8642], ["O", "4e", 0.1409, 0.611, 0.6277], ["O", "4e", 0.2424, 0.531, 0.1799], ["O", "4e", 0.2753, 0.2377, 0.6997]], "relaxed_in": "r²SCAN", "starting_structure": "a measured one from the Crystallography Open Database"}, "ground_state": {"method": "r²SCAN", "program": "our DFT code", "energy_above_hull_meV_per_atom": 32, "magnetic_order": "none"}, "notes_on_the_results": {"notes": ["The defect's levels aren't settled, since at a charge of 0 and −1 the whole cell rearranged. Started from the same rearrangement, the perfect supercell gains nothing that matters in PBEsol, so the rearrangement is the defect's own, and reaches too far for this cell.", "The study goes on without counting those runs of the defect, so none of the numbers below is settled. That leaves no calculated state at a charge of 0 and −1, though one there may be stable. It may lie far lower, so any formation energy below may be far too high, and any charge beyond those that were calculated is a guess. As the Fermi level rises through the gap, the defect's charge goes from +1 to 0. (+1/0) isn't settled: at a charge of 0, a state that holds its electron may be missing. It isn't known whether the defect can turn negative.", "At a charge of +1, it has 6 O at 2.47 to 2.64 Å, where Ag had 6 O at 2.38 to 2.82 Å.", "Formation energy, not settled: 1.62 eV with the Fermi level in mid-gap (0.06 eV at the valence-band top and 3.08 eV or less at the conduction-band bottom), with chemical potentials, counted from the elements at 0 K, of −7.23 eV for Sr and −0.01 eV for Ag, in equilibrium with solid TeO₂ from the Materials Project, solid Ag₁₃O₆Te (structure by analogy), solid AgTeO₃ from the Materials Project and solid SrTe₃O₈ from the Materials Project. By these energies the crystal can't form from O₂ at 1000 K and 1 bar (−1.10 eV for O), so, of the growths that its competing phases allow, the one that needs the least of that gas is taken, whether or not it is the best. These energies put the crystal 32 meV per atom above its competing phases of other formulas, so it is taken as level with them, which narrows the chemical potentials' range or fixes them.", "At a charge of 0 and −1 at least one starting structure didn't settle, or rearranged the whole cell, and is left out.", "These further numbers aren't settled. States at a charge of 0 and −1 aren't counted, since the whole cell rearranged. If they are counted, then by r²SCAN's own states, at +1, 0 and −1, (+1/−1) lies 0.88 eV below the conduction-band bottom, the metastable (+1/0) lies 0.46 eV below the conduction-band bottom and the uncounted state at a charge of 0 misses being stable by 0.42 eV."], "on_the_method": {"known_error": "Twenty donors' levels were 0.15 eV from measured ones on average, but the seven deeper than 0.1 eV were 0.4 off and the worst 1.4; formation energies were 0.5 eV off for Schottky and Frenkel pairs, nearly all in halides, and a like calculation of neutral oxygen vacancies was 0.8 eV off."}}, "run_times": {"this_property": ["Our DFT code, r²SCAN single point (24 atoms, 36 k-points): 12 s on 4 vCPUs (AMD EPYC 9R45).", "Our DFT code, HSE06 single point with band energies (24 atoms, 45 k-points, bands at 1 k-point): 5.6 min on 16 vCPUs (AMD EPYC).", "Our DFT code, r²SCAN single point with band energies (24 atoms, 72 k-points, bands at 4 k-points): 14 s on 16 vCPUs (AMD EPYC).", "Our DFT code, r²SCAN DFPT Γ-point phonons, permittivity and Born charges with their ground state (24 atoms, 48 k-points, further k-points of its own for the field's response): 2.0 min on 16 vCPUs (Intel Xeon).", "pydefect, finite-size charge corrections, 16 runs: 2 to 3 s each on 4 vCPUs (AMD EPYC), summing to 35 s.", "Its runs, timed or not, include those on the perfect crystal, and any on an element, but not those behind its hull of competing phases."]}}